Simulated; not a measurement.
{"formula": "KAsO3", "space_group": "P2_12_12_1", "property": "lattice thermal conductivity", "of": {"temperature_K": 300}, "method": {"name": "the phonons' Boltzmann equation with three-phonon, four-phonon and isotope scattering, and wave-like tunnelling between branches, on forces from r²SCAN", "program": "The DFT code, phono3py 4.13 and FourPhonon 1.3, with our own scripts for the force constants", "known_error": "In our tests near 300 K, some in PBEsol, crystals that were too anharmonic for this method or had imaginary modes came out at 0.3 to 4 times the measured value."}, "notes": ["The crystal is taken as perfectly ordered, and any mixing of its elements on one kind of site, as in a solid solution, would usually lower the conductivity, and greatly if their masses differ widely.", "An element's sites are numbered in the order in which the structure lists them.", "Wavevectors q are in the reciprocal axes of the conventional cell.", "The remaining notes are on the crystal's structure and ground state.", "A real form can lie above another if it is made at high pressure or temperature. DFT can also misrank two forms, as r²SCAN puts rutile above anatase, and hcp Co above bcc.", "The gap in r²SCAN is typically 20 to 30% too narrow, by our tests."], "caution": "Some of these results are doubtful; see the notes after them.", "structure": {"cell": {"a": 4.601, "b": 5.917, "c": 12.908}, "sites": [["K", "4a", 0.2109, 0.1836, 0.141], ["As", "4a", 0.1623, 0.809, 0.922], ["O", "4a", 0.2117, 0.2794, 0.5459], ["O", "4a", 0.2218, 0.0802, 0.9081], ["O", "4a", 0.2314, 0.6216, 0.832]], "relaxed_in": "r²SCAN", "starting_structure": "a calculated one from the Materials Project"}, "values": {"conductivity_W_per_m_K": null}, "ground_state": {"method": "r²SCAN", "program": "dft", "energy_above_hull_meV_per_atom": 10, "magnetic_order": "none"}, "notes_on_the_results": {"notes": ["The conductivity isn't settled, since at 300 K the calculated widths of its phonons are on average 27.5% of their frequencies, counting none as over 100%, and we trust this perturbation theory only up to 8%. Without four-phonon scattering, whose calculated rates are unsure once they are so high, the mean width would be 8.6%. The fitted force constants give no imaginary phonon.", "The solution itself came to 0.70 W/(m K), as a mean over directions. That and the figures below may be far off, and count as no values. In our tests, crystals that were too anharmonic mostly came out at 0.4 to 0.9 times their measured conductivities, but CuI at 4 times. The force constants were fitted to the forces in 70 randomly displaced supercells, with Born charges found by perturbation theory with r²SCAN.", "By direction, the solution came to 0.79 W/(m K) along a, 0.73 along b and 0.57 along c.", "The heat capacity is 1.81 MJ/(m³ K). In displacements as large as classical thermal motion's, the cubic forces are 17% of the harmonic ones. The strongest bonds set that figure, which says little of a loosely held atom. Over all the modes, most of which carry little heat, the phonons' widths are on average 27.5% of their frequencies, and would be 8.6% without four-phonon scattering. Four-phonon collisions make 51% of the scattering of those that carry the heat.", "Half of the heat is carried by phonons below 205 cm⁻¹, and nine tenths below 576, in a spectrum that reaches 986 and whose widest gap runs from 597 to 695. Half is carried by free paths of over 1.00 nm, in modes that hold 2.8% of the heat capacity. Half is carried by phonons that are faster than 1.7 km/s, and half by those that live longer than 0.49 ps. These medians follow whichever modes still carry the heat, so more scattering can raise them.", "By frequency, in steps of 100 cm⁻¹ from zero, the shares of the heat are 41, 8, 5, 13, 3, 21, 0 and 7%, with 1% above 800. By branch, counted from the lowest at each wavevector, the first 6 carry 12, 10, 6, 7, 2 and 1%, and the other 54 together 62%.", "These are the 8 modes with the largest shares of the heat on this mesh of 297 wavevectors, each with its number of equivalent wavevectors, its frequency, speed and lifetime, and their joint share: branch 4 at q = (1/11, 0, 0), ×2, 30 cm⁻¹, 4.4 km/s, 3.3 ps, 4.1%; branch 2 at q = (0, 0, 1/3), ×2, 15 cm⁻¹, 1.6 km/s, 14 ps, 3.5%; branch 1 at q = (1/11, 0, 0), ×2, 12 cm⁻¹, 2.1 km/s, 12 ps, 3.2%; branch 3 at q = (1/11, 0, 1/3), ×4, 26 cm⁻¹, 2.1 km/s, 3.6 ps, 2.2%; branch 1 at q = (1/11, 1/9, 0), ×4, 15 cm⁻¹, 1.9 km/s, 4.9 ps, 1.9%; branch 1 at q = (1/11, 0, 1/3), ×4, 19 cm⁻¹, 2.2 km/s, 2.7 ps, 1.9%; branch 2 at q = (0, 1/9, 0), ×2, 15 cm⁻¹, 2.4 km/s, 4.1 ps, 1.4%; branch 1 at q = (0, 1/9, 0), ×2, 8 cm⁻¹, 1.3 km/s, 13 ps, 1.2%. The modes nearest Γ also stand for the longer waves that the mesh misses, so their shares, and those of the lowest frequencies, depend on the mesh. The four-phonon rates are sampled at random, so the lifetime and share of a mode that is scattered mostly that way can be far off.", "It would be 58% higher without four-phonon scattering, the same with one isotope of each element, and the same by relaxation times, which treat every collision as resisting the flow. Tunnelling between modes gives 71% of it, or 0.49 W/(m K), which is left out of the shares of the heat above. Our own correction for the longest sound waves, which phono3py's mesh samples poorly, gives 3% of the conductivity. In grains of 100 nm, whose walls scatter every phonon, it is 0.69 W/(m K), or 99% as much. That includes 0.49 W/(m K) of tunnelling, which was calculated again with the walls' scattering added to the modes' widths. Of the heat in those grains, tunnelling aside, half is carried below 291 cm⁻¹ and nine tenths below 578, and the lowest three branches carry 26%. With tunnelling, the conductivity within such a grain is 0.78 W/(m K) along a, 0.73 along b and 0.57 along c. Tunnelling isn't calculated again for the mean values without four-phonon scattering and with one isotope of each element, but is held at 0.49 W/(m K).", "By the fitted force constants, the lowest optical mode at Γ is 23 cm⁻¹, moving the atoms mostly along b, with 49% of its kinetic energy on As, 30% on O (12% on O1 and 10% on O2) and 21% on K; and the lowest mode of the waves that double the cell, at q = (0, 0, 1/2), is 15 cm⁻¹, moving the atoms mostly along b, with 48% of its kinetic energy on As, 30% on O (12% on O1) and 22% on K. Under 40 cm⁻¹ the fit can be off by tens of cm⁻¹, and can hide a weak instability. A mode can be low because its atoms are heavy, so these shares needn't show which atom is held most loosely.", "At 300 K its phonons are strongly damped. Heat then also shifts their frequencies, which is left out, and can change the value by a third or more. The widths and the four-phonon share may be too high, and the conductivity too low, since the crystal has stiff bonds, with phonons up to 986 cm⁻¹, and where such bonds swing, as in a molecular ion, this method can overstate four-phonon scattering.", "A separate calculation of its harmonic spectrum, by frozen waves, found no imaginary mode at its own wavevectors.", "The remaining notes are on the crystal's structure and ground state.", "The crystal lies 10 meV per atom above another structure of this formula, a measured one (COD 4511758) in space group Pbcn."]}, "run_times": {"this_property": ["Drawing of randomly displaced supercells: 2 s on 4 vCPUs (AMD EPYC).", "r²SCAN single point, 52 runs: from 9 s (100 atoms, 2 k-points) to 49 s (100 atoms, 6 k-points) on 16 vCPUs (Intel Xeon), summing to 14 min.", "r²SCAN single point, 22 runs: from 26 s (60 atoms, 3 k-points) to 38 s (80 atoms, 2 k-points) on 4 vCPUs (Intel Xeon), summing to 12 min.", "r²SCAN DFPT permittivity and Born charges with their ground state (20 atoms, 24 k-points, further k-points of its own for the field's response): 38 s on 4 vCPUs (Intel Xeon 6975P-C).", "phono3py and FourPhonon, phonon Boltzmann transport with three-phonon scattering and randomly sampled four-phonon processes, after a fit of force constants to given forces (20 atoms, 297 three-phonon q-points): 6.2 min on 16 vCPUs (AMD EPYC).", "Together these used 6.2 vCPU-hours."]}}